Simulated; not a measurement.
{"formula": "Mg5AgGa6", "space_group": "Immm", "property": "relaxed structure and formation energy", "method": {"name": "r²SCAN", "program": "dft", "known_error": "On alloys and other crystals with few anions or none in our tests, it missed measured formation enthalpies by 0.05 eV per atom and volumes by 1.5% on average. Its competing phases and elements may have used any of our builds. Put on one zero, their energies agreed within 0.13 meV per atom in nine of ten, but about one magnetic run in fifty ended in another state."}, "notes": ["A learned potential took the relaxation's first steps, and DFT finished it. No distortion of lower symmetry was looked for, except any that an order of spins or orbitals brings, so the crystal may be unstable against one.", "The hull is built from a list of measured and predicted phases of these elements, in the same method. Most of those were relaxed by a learned potential and then loosely by DFT, which in a few left the potential's cell as it was.", "In our tests the cohesive energies of 22 transition metals missed by 0.4 eV per atom on average, and a compound carries its elements' errors in proportion.", "The states at the Fermi level are averaged over about 0.1 eV.", "A label such as Mg1 counts that element's sites, in the structure's order.", "The formation energy is relative to hcp Mg, fcc Ag and α-Ga.", "Our list of phases has no other structure of this formula, so none was compared."], "values": {"formation_energy_eV_per_atom": -0.1, "energy_above_hull_meV_per_atom": 67, "cohesive_energy_eV_per_atom": 2.47, "band_gap_eV": 0.0, "states_at_fermi_level_per_eV_per_atom": 0.32, "unenhanced_sommerfeld_coefficient_mJ_per_K2_per_mol_of_atoms": 0.75, "density_g_per_cm3": 4.95, "volume_Å3_per_atom": 18.11, "magnetic_order": "none", "dimensions_of_bonding": 3, "is_polar": false, "nearest_neighbours_Å": {"Mg–Ag": 2.87, "Mg–Ga": 2.88}, "neighbours": {"Mg1": "8 Ga (4 at 2.90 and 4 at 2.92 Å) and 4 Mg at 3.00 Å [cuboctahedron]", "Mg2": "2 Ag at 2.87 Å, 8 Ga (2 at 2.88, 4 at 2.96 and 2 at 3.02 Å) and 2 Mg at 3.04 Å [cuboctahedron]", "Mg3": "8 Ga (2 at 2.92 and 6 at 2.93 Å) and 4 Mg (2 at 3.00 and 2 at 3.04 Å) [cuboctahedron]", "Ag": "4 Mg at 2.87 Å and 8 Ga (4 at 2.95 and 4 at 2.98 Å) [cuboctahedron]", "Ga1": "6 Mg (2 at 2.88, 2 at 2.90 and 2 at 2.93 Å), 4 Ga at 2.97 Å and 2 Ag at 2.98 Å [cuboctahedron]", "Ga2": "7 Mg at 2.92 to 3.02 Å, 1 Ag at 2.95 Å and 4 Ga at 2.97 Å [cuboctahedron]"}, "lowest_mixture_of_other_formulas": [{"formula": "MgGa2", "space_group": "P6_3/mmc", "share_of_atoms": 0.5, "formation_energy_eV_per_atom": -0.149, "structure_is_from": "the Materials Project"}, {"formula": "MgGa", "space_group": "Cmcm", "share_of_atoms": 0.333, "formation_energy_eV_per_atom": -0.173, "structure_is_by_analogy": true}, {"formula": "MgAg", "space_group": "Pm-3m", "share_of_atoms": 0.167, "formation_energy_eV_per_atom": -0.211, "structure_is_from": "the Materials Project"}], "energy_above_that_mixture_meV_per_atom": 67}, "structure": {"cell": {"a": 4.204, "b": 8.22, "c": 12.577}, "sites": [["Mg", "2a", 0, 0, 0], ["Mg", "4i", 0, 0, 0.3443], ["Mg", "4j", 0.5, 0, 0.1702], ["Ag", "2d", 0.5, 0, 0.5], ["Ga", "4h", 0, 0.2572, 0.5], ["Ga", "8l", 0, 0.2474, 0.1665]], "relaxed_in": "r²SCAN", "before_relaxation": {"source": "a calculated one from the Alexandria database", "space_group": "Immm", "cell": {"a": 4.307, "b": 8.227, "c": 12.739}, "sites": [["Mg", "2a", 0, 0, 0], ["Mg", "4i", 0, 0, 0.3438], ["Mg", "4j", 0.5, 0, 0.1701], ["Ag", "2d", 0.5, 0, 0.5], ["Ga", "4h", 0, 0.2578, 0.5], ["Ga", "8l", 0, 0.2474, 0.1659]]}}, "notes_on_the_results": {"notes": ["No moments survive from a start with parallel spins."]}, "run_times": {"relaxation_and_ground_state": ["The learned potential PET-MAD, first guess at the structure, which DFT may not use (12 atoms): 10 s on 4 vCPUs (Intel Xeon).", "r²SCAN single point, 4 runs (12 atoms): from 15 s (144 k-points, light settings) to 45 s (400 k-points) on 4 vCPUs (Intel Xeon), summing to 1.8 min.", "r²SCAN relaxation, 2 runs (12 atoms): 10 s (189 k-points, 5 steps) and 16 s (400 k-points, 4 steps) on 16 vCPUs (Intel Xeon).", "r²SCAN single point with band energies (12 atoms, 288 k-points, bands at 193 k-points): 16 s on 16 vCPUs (Intel Xeon).", "Together these used 19 vCPU-minutes."]}}